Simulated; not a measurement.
{"formula": "Fe3Pt2", "space_group": "I4/mmm", "property": "Bader charges", "method": {"name": "r²SCAN, with Bader's analysis of the density", "program": "our DFT code", "known_error": "In our tests on over 100 crystals, our DFT code's and VASP's mean charges of an element differed by 0.01 e in the median, and by about 0.3 e at most, in perchlorates, where our DFT code's match a calculation with all the electrons."}, "notes": ["Sites are numbered by element in the order of the structure's list, and are given only where an element's atoms differ by 0.05 e or more.", "A Bader charge is not an oxidation state: in a salt it's usually smaller, and in an alloy it also counts how the atoms share the space.", "Our own script averages the atoms' charges, and gives any maximum of the density on a bond between two like atoms of a non-metal or metalloid to those atoms.", "Electrons between the atoms, as in an electride, count as an atom's unless the density has a maximum there.", "The values leave out spin–orbit coupling.", "The remaining notes are on the crystal's structure and ground state.", "r²SCAN puts the magnetic metals Cr, Fe and Co too low in energy beside many of their compounds, so one that has been made can seem unstable, most of all where that element is among its competing phases.", "r²SCAN can give a metal moments that are too large, or that the real one lacks, and can choose the wrong order."], "values": {"mean_charges_e": {"Fe": 0.53, "Pt": -0.79}, "charges_of_unlike_sites_e": {"Fe1": 0.77, "Fe2": 0.41}, "mean_basin_volumes_Å3": {"Fe": 10.9, "Pt": 17.8}}, "structure": {"cell": {"a": 2.747, "c": 18.068}, "sites": [["Fe", "2a", 0, 0, 0], ["Fe", "4e", 0, 0, 0.2039], ["Pt", "4e", 0, 0, 0.3954]], "relaxed_in": "r²SCAN", "starting_structure": "a calculated one from the Alexandria database"}, "ground_state": {"method": "r²SCAN", "program": "our DFT code", "energy_above_hull_meV_per_atom": 26, "magnetic_order": "ferromagnetic"}, "notes_on_the_results": {"notes": ["The remaining notes are on the crystal's structure and ground state.", "Another structure of this formula, one built by analogy with a form of Fe₃Ni₂, in space group P4/mmm, lies 10 meV per atom below the crystal."]}, "run_times": {"this_property": ["Our DFT code, r²SCAN single point with Bader charges (5 atoms, 1,323 k-points, spin-polarised): 62 s on 4 vCPUs (AMD EPYC)."]}}